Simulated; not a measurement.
{"formula": "MgNiTiO(PO4)2", "space_group": "Pnma", "property": "relaxed structure and formation energy", "method": {"name": "r²SCAN+U (U = 2.4 eV on Ni and 1.4 eV on Ti)", "program": "dft", "known_error": "On oxides and halides with a U in our tests, it missed measured formation enthalpies by 0.03 eV per atom and volumes by 1% on average. Its competing phases and elements may have used any of our builds. Put on one zero, their energies agreed within 0.13 meV per atom in nine of ten, but about one magnetic run in fifty ended in another state."}, "notes": ["The hull is built from a list of measured and predicted phases of these elements, in the same method. Most of those were relaxed by a learned potential and then loosely by DFT, which in a few left the potential's cell as it was.", "The energies of the metals with a U, and of O₂, F₂ and Cl₂, each have a shift that is fitted to measured formation enthalpies.", "A label such as P1 counts that element's sites, in the structure's order.", "The formation energy is relative to hcp Mg, Ni's fitted energy, Ti's fitted energy, black P (measured enthalpies usually start from red P or else from white P, which lies higher) and O₂'s fitted energy.", "In our tests on oxides of divalent Mn or Ni, the gap in r²SCAN with a U was mostly too narrow, by up to 1.8 eV.", "r²SCAN+U can choose the wrong magnetic order, or give one to a crystal that really has none."], "caution": "Some of these results are doubtful; see the notes after them.", "values": {"formation_energy_eV_per_atom": -2.633, "energy_above_hull_meV_per_atom": 37, "band_gap_eV": 3.42, "gap_is_direct": false, "least_direct_gap_eV": 3.45, "density_g_per_cm3": 3.44, "volume_Å3_per_atom": 11.62, "magnetic_order": "ferromagnetic", "kind_of_order_is_decided_in_this_method": false, "net_moment_μB_per_formula_unit": 2.0, "dimensions_of_bonding": 3, "is_polar": false, "nearest_neighbours_Å": {"P–O": 1.53, "Ti–O": 1.81, "Mg–O": 1.98, "Ni–O": 2.04}, "neighbours": {"Mg": "6 O (4 at 1.98 to 2.15 and 2 at 2.77 Å) [2 more O at 3.16 to 3.20 Å]", "Ni": "6 O (2 at 2.04 and 4 at 2.08 Å) [NiO₆ octahedron, angles 77 to 103°]", "Ti": "6 O at 1.81 to 2.13 Å [TiO₆ octahedron, uneven bonds, angles 70 to 110°]", "P1 and P2": "4 O at 1.53 to 1.55 Å", "O1 and O3": "1 P at 1.53 to 1.54 Å and 1 Ti at 1.88 to 2.05 Å (P–O–Ti 96 to 168°)", "O2": "1 Ti at 1.81 Å, 2 Ni at 2.08 Å and 1 Mg at 2.15 Å", "O4": "1 P at 1.55 Å, 1 Mg at 1.98 Å and 1 Ti at 2.13 Å", "O5": "1 P at 1.53 Å and 2 Ni at 2.04 Å", "O6": "1 P at 1.54 Å, 1 Ni at 2.08 Å and 1 Mg at 2.08 Å", "O7": "1 P at 1.53 Å, 1 Ti at 1.96 Å (P–O–Ti 134°) and 1 Mg at 2.77 Å"}, "shortest_distances_of_other_pairs_Å": {"Mg–Ti": 3.13, "Mg–Ni": 3.13, "Ni–Ni": 3.14, "Ni–Ti": 3.49}, "lowest_mixture_of_other_formulas": [{"formula": "NiTi2O2(PO4)2", "space_group": "P2_1/c", "share_of_atoms": 0.536, "formation_energy_eV_per_atom": -2.706, "structure_is_from": "the Materials Project"}, {"formula": "Mg3(PO4)2", "space_group": "P2_1/c", "share_of_atoms": 0.309, "formation_energy_eV_per_atom": -2.946, "structure_is_from": "the Materials Project"}, {"formula": "Ni3(PO4)2", "space_group": "P2_1/c", "share_of_atoms": 0.155, "formation_energy_eV_per_atom": -1.996, "structure_is_from": "the Materials Project"}], "energy_above_that_mixture_meV_per_atom": 37}, "structure": {"cell": {"a": 14.089, "b": 6.283, "c": 7.351}, "sites": [["Mg", "4c", 0.1905, 0.25, 0.0444], ["Ni", "4a", 0, 0, 0], ["Ti", "4c", 0.1181, 0.25, 0.6424], ["P", "4c", 0.3086, 0.25, 0.6229], ["P", "4c", 0.4287, 0.25, 0.142], ["O", "4c", 0.0058, 0.25, 0.5052], ["O", "4c", 0.0683, 0.25, 0.8689], ["O", "4c", 0.2328, 0.25, 0.4717], ["O", "4c", 0.2461, 0.25, 0.7967], ["O", "4c", 0.4759, 0.25, 0.3288], ["O", "8d", 0.1329, 0.5433, 0.1162], ["O", "8d", 0.1368, 0.5581, 0.6191]], "relaxed_in": "r²SCAN+U (U = 2.4 eV on Ni and 1.4 eV on Ti)", "before_relaxation": {"source": "a calculated one from the Materials Project", "space_group": "Pnma", "cell": {"a": 14.226, "b": 6.308, "c": 7.333}, "sites": [["Mg", "4c", 0.2221, 0.25, 0.1112], ["Ni", "4a", 0, 0, 0], ["Ti", "4c", 0.1163, 0.25, 0.6527], ["P", "4c", 0.3043, 0.25, 0.6093], ["P", "4c", 0.4302, 0.25, 0.1446], ["O", "4c", 0.0072, 0.25, 0.4999], ["O", "4c", 0.0538, 0.25, 0.8572], ["O", "4c", 0.2313, 0.25, 0.45], ["O", "4c", 0.2407, 0.25, 0.7874], ["O", "4c", 0.4765, 0.25, 0.3325], ["O", "8d", 0.1393, 0.5385, 0.1094], ["O", "8d", 0.139, 0.5615, 0.6221]]}}, "notes_on_the_results": {"notes": ["DFT reaches this structure both by itself and after a learned potential has taken the relaxation's first steps. No distortion of lower symmetry was looked for, except any that an order of spins or orbitals brings, so the crystal may be unstable against one.", "The crystal's relaxation moved far from the starting structure.", "Through its 6 O, Mg shares edges with 2 Ni, 1 Ti and 1 P, and corners with 2 Ti and 3 P. Through its 6 O, Ni shares edges with 2 Mg and 2 Ni, and corners with 2 Ti and 4 P. Through its 6 O, Ti shares edges with 1 Mg and 1 P, and corners with 2 Mg, 2 Ni and 3 P. Through its 4 O, P1 shares an edge with 1 Ti, and corners with 3 Mg and 2 Ni. Through its 4 O, P2 shares an edge with 1 Mg, and corners with 2 Ni and 3 Ti.", "No other structure of this formula was found to lie lower.", "The magnetic order is undecided, since the lowest states are too close to rank with confidence.", "Occupations of the d shells' natural orbitals, out of 1 for each spin, with U = 2.4 eV on Ni and 1.4 eV on Ti: Ni, majority 1.00 × 3, 0.99 × 2 and minority 1.00 × 2, 0.99, 0.13, 0.12; Ti, majority 0.30, 0.26, 0.20, 0.19, 0.14 and minority 0.30, 0.26, 0.19, 0.16, 0.14.", "The band gap is indirect, from Γ to a point near k = (0, 0.3, 0). Both edges of the gap belong to the majority spin. The least direct gap within one spin lies at Γ. Here k is in the reciprocal axes of the conventional cell."]}, "run_times": {"relaxation_and_ground_state": ["The learned potential PET-OMat, first guess at the structure, which DFT may not use (56 atoms): 16 s on 4 vCPUs (Intel Xeon).", "r²SCAN+U single point, 4 runs (56 atoms, 18 k-points): from 26 s (spin-polarised, light settings) to 4.7 min (spin-polarised) on 4 vCPUs, summing to 6.4 min.", "r²SCAN+U single point, 14 runs (spin-polarised, light settings): from 11 s (56 atoms, 18 k-points) to 74 s (112 atoms, 8 k-points) on 16 vCPUs, summing to 8.0 min.", "r²SCAN+U single point, 3 runs (56 atoms, 64 k-points, spin-polarised): 5 to 6 s each on one H100 GPU, summing to 15 s.", "r²SCAN+U relaxation (56 atoms, 18 k-points, spin-polarised, 8 steps): 7 s on one H100 GPU.", "r²SCAN+U relaxation (56 atoms, 8 k-points, spin-polarised, 12 steps): 2.9 min on 4 vCPUs (Intel Xeon 6975P-C).", "r²SCAN+U single point with band energies, 2 runs (56 atoms, 64 k-points, spin-polarised): 5 s (bands at 19 k-points) and 5 s (bands at 37 k-points) on one H100 GPU.", "Together these used 2.8 vCPU-hours and 33 s of an H100."]}}